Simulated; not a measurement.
{"formula": "UO", "space_group": "C2/m", "property": "relaxed structure and ground state", "method": {"name": "r²SCAN+U (U = 1 eV on uranium)", "program": "dft", "spin_orbit_shift_from": {"band gap": "r²SCAN+U+SOC"}, "in_general": "The crystal is relaxed with density functional theory in a plane-wave PAW code, using r²SCAN+U, with spin. That is r²SCAN, a meta-GGA functional, with Dudarev's U of 1.4 eV on Ti, 1 eV on V, 1 eV on Cr, 1.7 eV on Mn, 2.5 eV on Fe, 2.3 eV on Co, 2.4 eV on Ni, 2.7 eV on Mo, 3 eV on W, 1 eV on Ce and 1 eV on uranium. DFT starts from a learned potential's guess (PET-MAD or PET-OMat) where that lies near the starting structure, and from the starting structure too where the guess goes far. A few collinear magnetic orders are tried wherever a moment survives, and the relaxation keeps the starting symmetry unless such an order, or an order of the orbitals, lowers it. All this is at 0 K, for perfectly ordered crystals, without zero-point energy, spin–orbit coupling or long-range dispersion forces. On Ce and uranium the U acts on the f orbitals. We chose 1 eV since it fits the measured enthalpies of 5 compounds of Ce best. Those of 13 of uranium would fit a little better at 0.5 eV, but a smaller U gives smaller gaps. With each compound left out of the fit, they miss by 0.03 and 0.04 eV per atom on average, and trivalent uranium comes out about 0.1 too low. Of six compounds that the fit never saw, the bromides and iodides miss by 0.04, and the other two by more. The gaps of both metals' compounds come out too narrow: UO₂'s is 1.2 eV against a measured 2.0 to 2.5 (Chen and Kaltsoyannis, J. Phys. Chem. C 126, 11426, 2022), and CeO₂'s 2.3 against 3.25 (Lukens et al., Chemical Science, 2023). A U of 3 eV would make the first 2.7, but hardly widens CeO₂'s, whose f shell is empty. An open f shell's orbitals can order and distort a crystal that is really symmetric, as they strain cubic UO₂ by 2.7%. Such a distortion is averaged out of the printed crystal, as a magnetic order's is, unless it reaches 3% or 0.1 Å. On the other metals the U acts on the d orbitals, made orthogonal to their neighbours' orbitals. Shinagawa et al. fitted the values to oxides' enthalpies and cathodes' voltages (2026, arXiv:2611.35542), and we refitted V's and Fe's to measured enthalpies, since theirs act on other orbitals and are too strong on these. With a U the d or f electrons can settle in several states. So where a magnetic ion's electrons have a choice of orbitals, or a magnet has little or no gap, the DFT code searches for the lowest state within the cell. Where its orbitals have less symmetry than the crystal, the atoms are free to follow. Bonding puts some charge into orbitals that are formally empty, most often under 0.4 of an electron for each orbital and spin, but up to about 0.75 in those that point at the anions around trivalent or tetravalent Mn or Ni. So a d shell's printed occupations add up to more than its ion's count, by about 0.3 for a divalent ion in an oxide, 1 for a trivalent one, 2 for a tetravalent one, and 2 to 4.5 where it is formally empty. In an oxide, an f shell's excess is about 0.2 for Ce³⁺ or U³⁺, 0.9 for Ce⁴⁺, 0.8 for U⁴⁺, 1.7 for U⁵⁺ and 2.6 for U⁶⁺, so from U⁴⁺ up the valence shows in how many orbitals are nearly full, and not in their sum.", "caveats": ["The formation energy isn't corrected for the coupling, since this method fits the reference for elemental U to measurements.", "The moments on uranium are the spins alone, without the orbital moment, which opposes the spin and is usually as large or larger. The real moments on uranium, and their order, may be quite different, and in many such metals they vanish.", "The reference energies of O₂, F₂, Cl₂ and each metal with a U, and most values of U, were fitted to measured formation enthalpies, which may have included this crystal's.", "Rock-salt UO is known only with some C or N in place of O. This is the ideal pure compound."]}, "notes": ["The moments on uranium are the spins alone, without the orbital moment, which opposes the spin and is usually as large or larger. The real moments on uranium, and their order, may be quite different, and in many such metals they vanish.", "Uranium has no stable isotope, so this crystal is radioactive.", "The formation energy isn't corrected for the coupling, since this method fits the reference for elemental U to measurements."], "caution": "Some of these results are doubtful; see the notes after them.", "values": {"volume_Å3_per_atom": 15.57, "density_g_per_cm3": 13.55, "formation_energy_eV_per_atom": -2.414, "band_gap_eV": 0.0, "band_gap_with_spin_orbit_eV": 0.0, "magnetic_order": "antiferromagnetic", "net_spin_moment_μB_per_formula_unit": 0.0, "largest_atomic_spin_moment_μB": 2.33}, "structure": {"cell": {"a": 5.926, "b": 3.45, "c": 3.63, "beta": 122.95}, "sites": [["U", "2a", 0, 0, 0], ["O", "2d", 0, 0.5, 0.5]], "relaxed_in": "r²SCAN+U (U = 1 eV on uranium)", "starting_structure": "a calculated one from the Materials Project", "before_relaxation": {"left_out_as_compressed": true, "compared_with": "the relaxed cell, which is over 3% larger"}}, "notes_on_the_results": {"notes": ["Relaxed UO: space group C2/m, which is within 0.1 Å of space group R-3m, 2 atoms in the primitive cell, 15.57 Å³ per atom, 13.55 g/cm³", "The crystal began in space group Fm-3m with 2 atoms in the primitive cell, and lost some of that symmetry.", "Neighbours: U has 6 O (2 at 2.49 and 4 at 2.50 Å) [UO₆ octahedron, angles 87 to 93°]. O has 6 U (2 at 2.49 and 4 at 2.50 Å). The shortest U–U distance is 3.43 Å.", "Formation energy: −2.414 eV per atom, from uranium's fitted energy and O₂'s fitted energy.", "Magnetism: antiferromagnetic, with no net moment. Spins are parallel out to 3.45 Å, and opposed in all of the U–U pairs at 3.63 Å and in all at 3.65 Å. The spins form alternating (001) layers, 3.0 Å apart. In the usual cubic axes of the undistorted crystal, they are (111) layers. The pairs that O bridges at over 140° are U–O–U at 4.99 Å (180°) and 5.02 Å (180°), all opposed. The moments within atomic spheres, whose radii are about 0.4 of each atom's shortest bond and so grow with it, are U ±2.33 μB.", "This is the lowest state found from 11 collinear starts. On the structure relaxed from parallel spins, rougher runs with fewer k-points give the states these energies in meV per U, by the share of U–U pairs that are opposed: this order (half at 3.46 Å, 1/3 at 3.51 Å, all at 4.85 Å, all at 4.94 Å and all at 5.07 Å), −35; half at 3.46 Å, 2/3 at 3.51 Å, all at 4.85 Å, all at 4.94 Å and all at 5.07 Å, −27; parallel, 0; half at 3.46 Å, 1/6 at 3.51 Å, none at 4.85 Å, all at 4.94 Å and none at 5.07 Å, +4.5. With each relaxed and with the full k-points, this state lies 84 meV per U below parallel spins. The list leaves out further states, from +10.1 up.", "This order ends lower than in the list, after a relaxation that strains the crystal by up to 6.5%.", "Occupations of the f shells' natural orbitals, out of 1 for each spin, with U = 1 eV on uranium: U, majority 0.92, 0.88, 0.79, 0.12, 0.09, 0.05, 0.03 and minority 0.05 × 2, 0.04 × 2, 0.02 × 2, 0.01. These 5f orbitals are found without spin–orbit coupling, which would mix them, so the real states are combinations of them.", "These electrons may settle in several states, and this is the lowest that a search found in this cell. Their orbitals have less symmetry than the starting structure, and the atoms were free to follow. An order of f orbitals can distort a crystal far more here than it really does.", "Band gap (r²SCAN+U): none, so it is a metal. The density of states at the Fermi level, averaged over about 0.1 eV, is 0.34 per eV per atom.", "In r²SCAN+U it is a metal with spin–orbit coupling and without it. The coupling lowers the density of states at the Fermi level by 0.03 per eV per atom, to 0.31.", "Spin moments in μB with the coupling (and without it, on the same k-mesh), given without their signs, and started from the ground state's own along c: U 2.17 (2.33). Orbital moments aren't counted."], "on_the_method": {"caveats": ["Uranium's U was set here above the best fit to enthalpies, partly to bring gaps nearer to measured ones, which may have included this crystal's."]}}, "run_times": {"this_calculation": ["The learned potential PET-OMat, first guess at the structure, which DFT may not use (2 atoms): 12 s on 4 vCPUs (AMD EPYC).", "r²SCAN+U single point, 55 runs: from 2 s (2 atoms, 7×7×7 k-mesh, spin-polarised) to 3.1 min (4 atoms, 288 k-points, spin-polarised, light settings) on 4 vCPUs, summing to 40 min.", "r²SCAN+U search for the lowest filling of the orbitals, 4 runs (spin-polarised, light settings): from 15 s (2 atoms, 5×5×5 k-mesh) to 55 s (4 atoms, 60 k-points) on 4 vCPUs, summing to 2.1 min.", "r²SCAN+U relaxation (2 atoms, 15×15×15 k-mesh, spin-polarised, 7 steps): 99 s on 4 vCPUs (AMD EPYC).", "r²SCAN+U relaxation, 13 runs (spin-polarised): from 55 s (2 atoms, 2,800 k-points, 6 steps) to 14 min (4 atoms, 3,420 k-points, 5 steps) on 16 vCPUs (Intel Xeon), summing to 1.7 h.", "r²SCAN+U relaxation, stopped by an error (4 atoms, 648 k-points, spin-polarised): 1.8 min on 16 vCPUs (Intel Xeon).", "r²SCAN+U single point with band energies, 2 runs (4 atoms, 3,420 k-points, spin-polarised): 2.6 min (bands at 879 k-points) and 2.7 min (bands at 880 k-points) on 16 vCPUs (Intel Xeon).", "r²SCAN+U single point with density of states (4 atoms, 2,601 k-points, spin-polarised): 2.3 min on 16 vCPUs (Intel Xeon).", "r²SCAN+U+SOC single point with density of states (4 atoms, 2,601 k-points): 10 min on 16 vCPUs (Intel Xeon).", "Together these used 36 vCPU-hours."]}}